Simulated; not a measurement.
{"formula": "PdPtTeO6", "space_group": "P-31c", "property": "altermagnetism and spin splitting", "method": {"name": "r²SCAN", "program": "dft", "known_error": "Its classing of a given order agreed with a second analysis for all 137 antiferromagnets in our tests, and r²SCAN overstated the largest splitting by 40% in the one metal that we set against photoemission (Yang et al., arXiv:2405.12575)."}, "notes": ["In the calculated order, spins are opposed in all of the Pd–Pd pairs at 4.60 Å and in none at 5.19 Å. The real crystal's pattern can be another.", "The remaining notes are on the crystal's structure and ground state.", "r²SCAN can choose the wrong magnetic order, or give one to a crystal that really has none."], "caution": "The crystal's structure or ground state is in some doubt; see the notes after the results.", "values": {"is_altermagnet": true, "largest_spin_moment_within_a_sphere_μB": 1.29, "wave_type": "g", "mean_splitting_in_the_top_1_eV_of_filled_states_eV": 0.021, "mean_splitting_in_the_bottom_1_eV_of_empty_states_eV": 0.022, "largest_splitting_in_those_filled_states_eV": 0.144, "is_clearly_below_other_sorts_of_order": true, "best_other_order_less_best_altermagnet_meV_per_magnetic_atom": 16}, "structure": {"cell": {"a": 5.194, "c": 9.192}, "sites": [["Pd", "2b", 0, 0, 0], ["Pt", "2c", "1/3", "2/3", 0.25], ["Te", "2d", "2/3", "1/3", 0.25], ["O", "12i", 0.008, 0.3622, 0.6345]], "relaxed_in": "r²SCAN", "starting_structure": "a calculated one from the Alexandria database"}, "ground_state": {"method": "r²SCAN", "program": "dft", "energy_above_hull_meV_per_atom": 16, "magnetic_order": "antiferromagnetic"}, "notes_on_the_results": {"notes": ["It is an altermagnet, of g-wave type. No translation or inversion takes one spin's atoms to the other's, but a twofold rotation does. So the two spins' bands are split, with a sign that changes across four surfaces through Γ. Of the orders that were searched, the best that isn't an altermagnet lies 16 meV per Pd higher. That compares the best order of each sort on the structure and k-points of the search's rougher runs, and so leaves out what each gains by relaxing. An order that alternates from cell to cell is no altermagnet. For each of the 3 distinct ways to double the cell, the one that is most like this order was also run, with no atom moved from this order's own relaxed structure. The lowest of those, which alternates across the (101) planes, lies 19 meV per Pd higher. The energy that is given for the best other order counts the lowest of the doubled cells too.", "The splittings leave out spin–orbit coupling, and are between each band and the same band of the other spin at its k-point. A mean splitting is over a mesh of 1,009 k-points that is skewed to keep off the planes where symmetry allows no splitting. The largest splitting found in the top 1 eV of the filled states is 0.14 eV, between −0.26 and −0.12 eV from the valence top, at a point near k = (0.45, −0.11, 0.13). Bands are paired in order of energy, which understates a splitting where they cross. Here k is in the reciprocal axes of the conventional cell.", "The remaining notes are on the crystal's structure and ground state.", "Without a U, the gap in r²SCAN of a compound with moments on an open d shell can be several times too narrow."]}, "run_times": {"this_property": ["r²SCAN single point with band energies (18 atoms, 196 k-points, bands at 504 k-points, spin-polarised): 39 s on 16 vCPUs (AMD EPYC).", "r²SCAN single point, 4 runs (spin-polarised): from 11 s (18 atoms, 144 k-points) to 45 s (36 atoms, 72 k-points) on 16 vCPUs (AMD EPYC), summing to 1.9 min.", "Together these used 41 vCPU-minutes."]}}